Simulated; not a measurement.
{"formula": "LiN", "space_group": "Immm", "property": "plasma frequency and Fermi velocity", "method": {"name": "r²SCAN", "program": "The DFT code and BoltzTraP2 26.3.1", "known_error": "In our tests on 28 metals, its plasma frequencies missed the measured ones by 13% in the median and were mostly too high, most of all in the magnets Fe and FeSn, at 1.7 and 2.6 times the measured."}, "notes": ["BoltzTraP2 interpolated the bands from 484 irreducible k-points. The sums over the Fermi surface are at 300 K, without spin–orbit coupling. The plasma frequency is Drude's, unscreened. All electrons are taken to have one mean free path λ, which isn't calculated. Correlations that make electrons heavier are left out."], "values": {"plasma_frequency_eV": 3.83, "rms_fermi_velocity_1e5_m_per_s": 5.32, "resistivity_times_mean_free_path_1e-16_ohm_m2": 18.8, "lowest_plasma_frequency_eV": 2.16, "highest_plasma_frequency_eV": 5.84, "resistivity_times_mean_free_path_along_best_axis_1e-16_ohm_m2": 8.78, "resistivity_times_mean_free_path_along_worst_axis_1e-16_ohm_m2": 48.9}, "structure": {"cell": {"a": 3.06, "b": 4.404, "c": 10.623}, "sites": [["Li", "2a", 0, 0, 0], ["Li", "2c", 0.5, 0.5, 0], ["Li", "4i", 0, 0, 0.2479], ["N", "8l", 0, 0.3569, 0.1225]], "relaxed_in": "r²SCAN", "starting_structure": "a calculated one from the Open Quantum Materials Database"}, "ground_state": {"method": "r²SCAN", "program": "dft", "energy_above_hull_meV_per_atom": 0, "magnetic_order": "none"}, "notes_on_the_results": {"notes": ["The plasma frequency is 5.84 eV along a, 2.28 along c and 2.16 along b, with a root mean square of 3.83. On their own k-mesh, these sums have 0.18 states per eV and atom at the Fermi level.", "The resistivity times λ is 8.78 × 10⁻¹⁶ Ω m² along a, 39.1 along c and 48.9 along b, with a harmonic mean of 18.8."]}, "run_times": {"this_property": ["r²SCAN single point with band energies (8 atoms, 648 k-points, bands at 192 k-points): 9 s on 4 vCPUs (AMD EPYC).", "r²SCAN single point with band energies, 2 runs (8 atoms, 648 k-points): 5 s (bands at 320 k-points) and 6 s (bands at 484 k-points) on 16 vCPUs (AMD EPYC).", "BoltzTraP2, band interpolation and Boltzmann transport, 2 runs (8 atoms, 2 bands): 3 s (192 irreducible k-points) and 4 s (484 irreducible k-points) on 4 vCPUs (Intel Xeon).", "Together these used 4.0 vCPU-minutes."]}}